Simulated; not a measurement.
{"formula": "LiBaB9O15", "space_group": "R-3c", "property": "relaxed structure and ground state", "method": {"name": "PBE+D3", "program": "dft", "in_general": "The crystal is relaxed with density functional theory in a plane-wave PAW code, using PBE+D3, with spin. That is PBE, a GGA functional, with the D3(BJ) correction for dispersion forces. DFT starts from a learned potential's guess (PET-MAD or PET-OMat) where that lies near the starting structure, and from the starting structure too where the guess goes far. A few collinear magnetic orders are tried wherever a moment survives, and the relaxation keeps the starting symmetry unless such an order lowers it. All this is at 0 K, for perfectly ordered crystals, without zero-point energy, spin–orbit coupling or a Hubbard U."}, "structure": {"cell": {"a": 11.049, "c": 17.136}, "sites": [["Li", "6a", 0, 0, 0.25], ["Ba", "6b", 0, 0, 0], ["B", "18e", 0.4306, 0, 0.25], ["B", "36f", 0.0652, 0.2685, 0.1888], ["O", "18e", 0.1719, 0, 0.25], ["O", "36f", 0.016, 0.2684, 0.9725], ["O", "36f", 0.1063, 0.5521, 0.7936]], "relaxed_in": "PBE+D3", "starting_structure": "a measured one from the Crystallography Open Database", "before_relaxation": {"space_group": "R-3c", "cell": {"a": 10.964, "c": 17.033}, "sites": [["Li", "6a", 0, 0, 0.25], ["Ba", "6b", 0, 0, 0], ["B", "18e", 0.4306, 0, 0.25], ["B", "36f", 0.0646, 0.268, 0.1887], ["O", "18e", 0.1716, 0, 0.25], ["O", "36f", 0.016, 0.2688, 0.9725], ["O", "36f", 0.1067, 0.5514, 0.7933]]}}, "values": {"volume_Å3_per_atom": 11.61, "density_g_per_cm3": 2.65, "formation_energy_eV_per_atom": -2.548, "band_gap_eV": 5.77, "least_direct_gap_eV": 5.77, "magnetic_order": "none"}, "measured": ["The calculation began from the structure of COD 4336051 (Wu et al., Inorganic Chemistry, 2013, doi:10.1021/ic4015465)."], "notes_on_the_results": {"notes": ["Relaxed LiBaB₉O₁₅: space group R-3c, 52 atoms in the primitive cell, 11.61 Å³ per atom, 2.65 g/cm³", "Neighbours: Li has 3 O at 1.90 Å [LiO₃ trigonal plane]. Ba has 12 O (6 at 2.92 and 6 at 3.07 Å). B1 has 4 O (2 at 1.47 and 2 at 1.48 Å). B2 has 3 O (2 at 1.36 and 1 at 1.41 Å). O1 has 2 B at 1.41 Å (120° apart) and 1 Li at 1.90 Å. O2 and O3 have 2 B at 1.36 to 1.48 Å (119 to 122° apart) and 1 Ba at 2.92 to 3.07 Å.", "Formation energy: −2.548 eV per atom, from bcc Li (space group Im-3m), bcc Ba (space group Im-3m), α-rhombohedral B (space group R-3m) and O₂ molecules.", "Magnetism: no moments survive from a start with parallel spins.", "Band gap (PBE+D3): 5.77 eV, direct, at Γ."]}, "run_times": {"this_calculation": ["The learned potential PET-MAD, first guess at the structure, which DFT may not use (52 atoms): 15 s on 4 vCPUs (AMD EPYC).", "PBE+D3 single point, 2 runs (52 atoms): 10 s (3×3×3 k-mesh, spin-polarised) and 12 s (80 k-points) on 16 vCPUs.", "PBE+D3 relaxation (52 atoms, 3×3×3 k-mesh, 6 steps): 14 s on 16 vCPUs (Intel Xeon).", "PBE+D3 single point with band energies (52 atoms, 3×3×3 k-mesh, bands at 27 k-points): 10 s on 16 vCPUs (AMD EPYC).", "PBE+D3 single point with band energies (52 atoms, 3×3×3 k-mesh, bands at 3 k-points): 11 s on 4 vCPUs (AMD EPYC).", "s-dftd3, D3 dispersion energies at several volumes (52 atoms): 1 s on 4 vCPUs (AMD EPYC).", "Together these used 14 vCPU-minutes."]}}